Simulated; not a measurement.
{"step": "Si2H6* → SiH3SiH2* + H*", "covered_by": "PF3*, 3 in the cell, or 3.1 a nm²", "face": "CsCl-type RuSi(110)", "about": "Part of a network of reactions for the thermal atomic layer deposition of RuSi on itself. The slab was cut from the crystal at rev-vdW-DF2's lattice (a = 2.931 Å), and is 6.3 Å thick, with its lowest 50% of atoms held and Ru and Si outermost. In rev-vdW-DF2 it had the lowest surface energy of 8 endings of 5 low-index faces that aren't polar, each in its smallest cell, at chemical potentials midway between those of the film's equilibria with its two neighbouring solids. In rev-vdW-DF2's tests of this slab with Cl, CO and an adatom, a finer k-mesh than the energies' moved an energy of adsorption by up to 0.03 eV (1.5%), a wider cell (where the site was the same) by 0.02 eV (1.1%), and more held layers by 0.04 eV (2.2%), where the percentages are of those energies' mean size. The film is taken to be this form of the crystal, though it may grow in another, or be amorphous.", "method": "Plane-wave PAW DFT in our DFT code. rev-vdW-DF2 made the structures and vibrations, from starts that learned potentials proposed, and r²SCAN+rVV10, optB88-vdW and RPBE are single points on those structures. optB88-vdW is close kin to rev-vdW-DF2, so their agreement shows little. RPBE has no dispersion, so it binds large fragments too weakly, to the slab and to each other. A star marks what is adsorbed. Energies are electronic, with no zero-point energy unless they say so. PET-MAD ran with D3 dispersion. The slab is Ru32Si32, with its lowest 32 atoms held, in a cell of 0.97 nm² by 22.5 Å, with a dipole correction. Its k-mesh is 2×2 shifted for structures and 3×3 for energies, which are extrapolated from a Gaussian smearing of 0.2 eV. Each energy had a search for lower electronic states. rev-vdW-DF2's also tested for a magnet, and the other methods have spin only where it found one. In a bond or a structure the slab's atoms are marked (s) and the layer's (l), and z is from the slab's highest atom under the layer alone. Atoms count as bonded within 1.22 times the sum of their covalent radii plus 0.1 Å, and hollows of different stacking aren't told apart. Wavenumbers are with the slab held still, so by the reduced mass the stretch of a bond to one of its atoms is too low, by up to about half where that atom is much the lighter. The layer is held still too, so the stretch of a heavy atom's bond to one of its light atoms can be several times too low. The layer's copies are spectators, and whatever the equation names is added to them. Every structure has that same count, which stay whole on the slab but are arranged anew, and its energy is taken against the layer alone, as its own search arranged it, which needn't be the lowest way. What is added can squeeze the spectators into the rest of a small cell, which can cost more than on a wide face at this coverage. Only a metal atom that is added, bare or in a complex, may bond to spectators, and not if one of its ligands is their like. Any other bond to one counts as another species, and so as another step. Whether such a layer would form, or last at a process's temperature, isn't tested here. Each reactant and product is at its lowest found, in a cell of its own with the whole layer. But Si2H6* was sought by landing the free molecule, so a lower form may lie behind a barrier. A path may pass through such a form, and the values still count from the given one.", "the_layer_alone_in_rev-vdW-DF2": {"copies_by_their_bonds": {"P to 1 Ru": 3}}, "search": "The learned potential PET-MAD began 18 scans and 40 guesses with the bonds half made, tried tops in 80 further arrangements of the spectators, and refined the lowest. DFT tried 3 of its lowest paths, and a lower one may exist. Moves between sites, of the spectators too, are taken to be faster than the step.", "known_errors": ["Against 15 barriers of small molecules on Ru, Rh, Ir and NiAl, derived from measurements (three are those of functionals that match molecular beams, one of them RPBE), the mean absolute error was 0.41 eV (46% of the mean size) in rev-vdW-DF2, 0.50 (55%) in r²SCAN+rVV10, 0.35 (39%) in optB88-vdW and 0.16 (18%) in RPBE. On average rev-vdW-DF2 put the 7 from the gas 0.56 eV (77%) too low, the 5 splittings on the surface 0.29 eV (31%) too low and the 3 recombinations 0.28 eV (22%) too high. In rev-vdW-DF2, 29 differences between them of over 0.2 eV (0.87 on average) were 58% off, and 86% had the right sign. So rev-vdW-DF2 missed our pass mark (0.2 eV and 25%, with differences under 50% off and 85% right in sign). RPBE met it. Trends between faces are barely tested. No measured case had a halogen, a precursor or a large ligand, or was on Mo or a silicide.", "That check is of clean faces. Among spectators only two values were checked, water's binding among O on Ru and CO's barrier to burning among O on Rh (with 0.44 of a layer, against the measured 0.5), and the mean absolute error was 0.18 eV (20% of the mean size) in rev-vdW-DF2, 0.33 (37%) in r²SCAN+rVV10, 0.18 (21%) in optB88-vdW and 0.27 (30%) in RPBE. These are too few for a pass.", "A lower arrangement may exist. A fragment that is no step's reactant has seldom had such a start.", "Of 161 random states and tops on covered faces, a search twice as long from another seed found one lower by over 0.1 eV for 29 (18%), by 1.12 eV at most, and only a higher one for 25. It found one for 1 of the 2 that had none.", "In 14 random cases with no spin in the narrower cells, VASP's r²SCAN+rVV10 gave the saddles' heights over their two ends within 0.008 eV of this program's on average (1.0% of their mean size), and 0.04 eV at worst."], "outcome": "The top is a saddle that was converged on DFT's forces, with a negative curvature along its mode. DFT relaxations from its two sides gave the structures before and after it. Those could stop at 0.05 eV/Å, so either may be a shelf and no true minimum.", "top_above_the_reactants_eV": {"covered": {"rev-vdW-DF2": 0.8, "r²SCAN+rVV10": 0.92, "optB88-vdW": 0.81, "RPBE": 0.67, "range": "0.25 eV, 31% of their mean size (0.12 eV without RPBE)"}, "clean": {"rev-vdW-DF2": 0.52, "r²SCAN+rVV10": 0.6, "optB88-vdW": 0.53, "RPBE": 0.57}}, "top_above_the_free_molecule_eV": {"covered": {"rev-vdW-DF2": -1.41, "r²SCAN+rVV10": -1.64, "optB88-vdW": -1.17, "RPBE": 0.09, "range": "1.73 eV, 161% of their mean size (0.47 eV without RPBE)", "signs": "differ, but only by RPBE's"}, "clean": {"rev-vdW-DF2": -2.32, "r²SCAN+rVV10": -2.54, "optB88-vdW": -2.01, "RPBE": -1.2}}, "top_above_the_products_eV": {"covered": {"rev-vdW-DF2": 0.93, "r²SCAN+rVV10": 0.99, "optB88-vdW": 0.94, "RPBE": 0.88, "range": "0.11 eV, 12% of their mean size (0.06 eV without RPBE)"}, "clean": {"rev-vdW-DF2": 0.4, "r²SCAN+rVV10": 0.42, "optB88-vdW": 0.43, "RPBE": 0.43}}, "reaction_energy_eV": {"covered": {"rev-vdW-DF2": -0.14, "r²SCAN+rVV10": -0.07, "optB88-vdW": -0.14, "RPBE": -0.21, "range": "0.14 eV, 100% of their mean size (0.07 eV without RPBE)", "signs": "agree"}}, "rise_of_the_top_from_the_clean_face_eV": {"rev-vdW-DF2": 0.91, "r²SCAN+rVV10": 0.9, "optB88-vdW": 0.84, "RPBE": 1.29, "range": "0.45 eV, 46% of their mean size (0.07 eV without RPBE)", "signs": "agree"}, "entrance": "PET-MAD pressed the molecule through the layer onto the slab and lifted it off in several ways, and DFT relaxed only the highest point of the lowest one or two, with the height of its centre held and springs that keep its bonds from stretching far, which can raise it. A point whose layer then moved by over 0.8 Å is passed over, so the easiest way in may be lower. It lay 4.2 Å from the slab, and at -0.22 eV against the free molecule in rev-vdW-DF2. So no clear barrier over the gas was seen, but the potential may hide one further in. The layer moved by up to 0.5 Å in that relaxation, so a point further in may lie higher.", "rates": {"about": "By transition-state theory, at kT/h over the highest in free energy of the top and the two sides, with no tunnelling, diffusion or count of equivalent paths. Where two fragments meet, a constant is per site, and is to be multiplied by both coverages. The adsorbate's atoms vibrate harmonically on a rigid slab, with imaginary modes and those under 50 cm⁻¹ raised to that, which understates the entropy of what is loosely bound. They leave out the layer's own vibrations and the entropy of its arrangements.", "°C": [200, 300, 400], "forward": {"rev-vdW-DF2_zero_point_change_to_the_top_eV": -0.05, "rev-vdW-DF2_prefactor_over_the_top_at_300_°C_per_s": "7.7e+12", "log10_rate_constant_per_s": {"rev-vdW-DF2": [4.9, 6.3, 7.3], "r²SCAN+rVV10": [3.6, 5.2, 6.4], "optB88-vdW": [4.8, 6.2, 7.3], "RPBE": [6.3, 7.5, 8.3], "range": [2.7, 2.3, 1.9], "range_without_RPBE": [1.3, 1.1, 0.9]}}, "backward": {"rev-vdW-DF2_zero_point_change_to_the_top_eV": -0.01, "rev-vdW-DF2_prefactor_over_the_top_at_300_°C_per_s": "5.2e+12", "log10_rate_constant_per_s": {"rev-vdW-DF2": [2.9, 4.6, 5.8], "r²SCAN+rVV10": [2.3, 4.1, 5.4], "optB88-vdW": [2.8, 4.5, 5.7], "RPBE": [3.4, 5.1, 6.2], "range": [1.1, 1.0, 0.8], "range_without_RPBE": [0.6, 0.5, 0.4]}}, "from_the_gas": {"about": "Of an ideal gas that is trapped at every collision, and then either leaves or takes this step, on 15 sites a nm². It assumes a free way to where the path begins, which may be a ready hole in the layer, so the real chance may be orders of magnitude lower.", "collisions_per_site_and_s_at_10_Pa": [10000.0, 9300.0, 8600.0], "log10_chance_per_collision_if_the_way_in_is_free": {"rev-vdW-DF2": [0.0, 0.0, 0.0], "r²SCAN+rVV10": [0.0, 0.0, 0.0], "optB88-vdW": [0.0, 0.0, 0.0], "RPBE": [-6.3, -6.0, -5.8], "range": [6.3, 6.0, 5.8], "range_without_RPBE": [0.0, 0.0, 0.0]}}}, "in_rev-vdW-DF2": {"apart": {"Si2H6*": "Si to 2 Ru and 1 Si; H to 1 Ru (×2); Si to 2 Ru", "H*": "H to 1 Ru", "SiH3SiH2*": "Si to 2 Ru and 2 Si; Si to 2 Ru; H to 1 Ru"}, "along_the_path": {"before": {"eV_against_the_top_on_the_structures_mesh": -0.77, "parting_Si5–H7_Å": 1.67, "bonded": "Si to 2 Ru (×2); H to 1 Ru (×2)"}, "top": {"eV_against_the_top_on_the_structures_mesh": 0.0, "parting_Si5–H7_Å": 3.59, "bonded": "Si to 2 Ru; H to 1 Ru; Si to 2 Ru and 1 Si; H to 1 Ru and 1 Si"}, "after": {"eV_against_the_top_on_the_structures_mesh": -0.07, "parting_Si5–H7_Å": 4.69, "bonded": "Si to 2 Ru; H to 1 Ru (×2); Si to 2 Ru and 1 Si"}}, "at_the_top": {"bonds_to_the_slab_Å": {"Si1–Ru(s)": [2.39, 2.67], "H3–Ru(s)": [1.75], "Si5–Ru(s)": [2.42, 2.49], "Si5–Si(s)": [2.83], "H7–Ru(s)": [1.68], "H7–Si(s)": [1.77]}, "own_bonds_Å": {"Si1–H2": 1.49, "Si1–H3": 1.68, "Si1–H4": 1.49, "Si1–Si5": 2.83, "Si5–H6": 1.5, "Si5–H8": 1.49}, "bader_charge_e": 0.16, "bader_charges_e": {"Si1": 1.91, "H2": -0.62, "H3": -0.48, "H4": -0.64, "Si5": 1.54, "H6": -0.64, "H7": -0.3, "H8": -0.62}, "work_function_eV": {"the_layer_alone": 5.3, "with_it": 5.09}, "wavenumbers_cm-1": "227i 137 150 173 238 307 314 320 474 503 516 601 628 685 929 940 967 1291 1512 1642 2119 2165 2168 2187", "to_the_nearest_spectators_Å": ["H7–P(l) 2.24", "H8–F(l) 2.30", "H2–F(l) 2.34"], "structure_Å": "Si1 0.00 0.00 1.98; H2 -0.90 0.65 2.97; H3 0.88 1.39 1.63; H4 1.06 -0.70 2.77; Si5 -1.63 -2.32 1.84; H6 -0.57 -2.99 2.66; H7 -2.84 -5.61 1.08; H8 -2.51 -1.69 2.87; Ru(s) 0.85 1.41 -0.12; Ru(s) -0.81 -0.94 -0.06; Si(s) 0.00 -3.48 -0.15; Ru(s) -2.47 -3.27 -0.22; Si(s) -1.67 -5.88 -0.22; Ru(s) -4.23 -5.73 0.15; P(l) -4.72 -5.63 2.30; F(l) -4.75 -1.18 3.04; F(l) -2.29 2.53 3.08"}}, "doubts": ["Some of these results are doubtful; see the notes after them."], "notes_on_the_results": {"doubts": ["On PET-MAD 23 of 56 starts of Si2H6* broke up, so it may split where it reaches the slab, as most of those starts put it in a ready hole in the layer. Its state is only the lowest that stayed whole.", "On PET-MAD 32 of 40 starts of Si2H6* on the clean face broke up, so it may split as it lands. Its state is only the lowest that stayed whole.", "SiH3SiH2* on the clean face is 0.63 eV higher in rev-vdW-DF2 in the lowest pose found with no bond past the usual limit.", "In rev-vdW-DF2 1 of 6 starts of SiH3SiH2* on the clean face didn't stay as they were. The lowest of those became SiH2SiH2* + H*, 0.37 eV above the given state, which may be short-lived."]}, "run_times": ["a search for a fragment's layers with the learned potential PET-MAD (96 atoms): 1,677 s on 16 vCPUs (AMD EPYC).", "anneals by molecular dynamics, and relaxations with a learned potential, and not DFT (76 atoms): 158 s on one shared H100.", "relaxations with a learned potential, and not DFT (76 atoms): 2 s on one shared H100.", "rev-vdW-DF2 relaxation of a slab in our DFT code, 5 runs (76 atoms): 56 to 342 s each on 16 vCPUs (AMD EPYC, Intel Xeon).", "rev-vdW-DF2 single point on a slab in our DFT code, with a search for lower electronic states, 3 runs (76 to 84 atoms): 17 to 472 s each on 16 vCPUs (AMD EPYC, Intel Xeon).", "a search for a fragment's poses with the learned potential PET-MAD (72 atoms): 243 s on 16 vCPUs (AMD EPYC).", "a search for a step's saddles with the learned potential PET-MAD, 2 runs (72 to 84 atoms): 737 to 1,627 s each on 16 vCPUs (AMD EPYC).", "a search for a fragment's poses among spectators with the learned potential PET-MAD (84 atoms): 584 s on 16 vCPUs (Intel Xeon).", "rev-vdW-DF2 search for a saddle and its ends in our DFT code, with the learned potential PET-MAD choosing the steps (84 atoms): 1,744 s on 16 vCPUs (AMD EPYC).", "r²SCAN+rVV10 single point on a slab in our DFT code, with a search for lower electronic states, 2 runs (76 to 84 atoms): 134 to 152 s each on 16 vCPUs (AMD EPYC, Intel Xeon).", "optB88-vdW single point on a slab in our DFT code, with a search for lower electronic states, 2 runs (76 to 84 atoms): 38 to 138 s each on 16 vCPUs (AMD EPYC, Intel Xeon).", "RPBE single point on a slab in our DFT code, with a search for lower electronic states, 2 runs (76 to 84 atoms): 33 to 58 s each on 16 vCPUs (AMD EPYC, Intel Xeon).", "rev-vdW-DF2 force constants of an adsorbate by finite differences in our DFT code, 2 runs (84 atoms): 367 to 652 s each on 16 vCPUs (Intel Xeon)."]}